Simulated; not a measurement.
{"formula": "C30H24N6", "space_group": "P-1", "property": "effective masses", "method": {"name": "r²SCAN+rVV10 without spin–orbit coupling or phonons, as the bare bands' conductivity masses, averaged over each edge's carriers at 300 K", "program": "The DFT code and BoltzTraP2 26.3.1"}, "notes": ["A carrier's mass is the harmonic mean over directions.", "The distance to the next band is the least at one k-point, among the states within 0.1 eV of the edge.", "Values are capped at 50 mₑ. A heavier mass is only rough, and the interpolation's noise can make it far too light.", "Coordinates of k are in the reciprocal axes of the conventional cell."], "caution": "Some of these results are doubtful; see the notes after them.", "structure": {"cell": {"a": 4.908, "b": 10.481, "c": 12.259, "alpha": 81.29, "beta": 83.15, "gamma": 84}, "sites": [["C", "2i", 0.022, 0.3466, 0.1578], ["C", "2i", 0.037, 0.7524, 0.1258], ["C", "2i", 0.0507, 0.675, 0.322], ["C", "2i", 0.0794, 0.2427, 0.7633], ["C", "2i", 0.0849, 0.0307, 0.5247], ["C", "2i", 0.2029, 0.5852, 0.7861], ["C", "2i", 0.2393, 0.0856, 0.5684], ["C", "2i", 0.2388, 0.6193, 0.6695], ["C", "2i", 0.2669, 0.6707, 0.103], ["C", "2i", 0.2479, 0.9457, 0.8486], ["C", "2i", 0.2791, 0.5929, 0.2979], ["C", "2i", 0.3667, 0.4921, 0.8465], ["C", "2i", 0.3967, 0.5878, 0.1874], ["C", "2i", 0.4126, 0.1538, 0.624], ["C", "2i", 0.4166, 0.0624, 0.8233], ["H", "2i", 0.0238, 0.3228, 0.5917], ["H", "2i", 0.0545, 0.1879, 0.9425], ["H", "2i", 0.0381, 0.9724, 0.8836], ["H", "2i", 0.2358, 0.9037, 0.7733], ["H", "2i", 0.3036, 0.4779, 0.9352], ["H", "2i", 0.3558, 0.6707, 0.0176], ["H", "2i", 0.3452, 0.8713, 0.9074], ["H", "2i", 0.3698, 0.5335, 0.3668], ["H", "2i", 0.431, 0.1052, 0.8981], ["H", "2i", 0.4395, 0.2503, 0.578], ["H", "2i", 0.3725, 0.9669, 0.2085], ["H", "2i", 0.3803, 0.8958, 0.3768], ["N", "2i", 0.2046, 0.2903, 0.1112], ["N", "2i", 0.265, 0.6469, 0.5739], ["N", "2i", 0.3081, 0.163, 0.7395]], "relaxed_in": "r²SCAN+rVV10", "starting_structure": "a measured one from the Crystallography Open Database"}, "values": {"electron_mass_mₑ": 3.9, "electron_masses_by_direction_mₑ": {"along a": 1.4, "at 16° from the normal to the ab plane": 34, "at 17° from b": "over 50"}, "electron_density_of_states_mass_mₑ": 6.0, "effective_density_of_conduction_states_at_300_K_per_cm3": 3.7e+20, "conduction_bottom_at": "near k = (0.5, 0.23, 0.25)", "distance_to_the_next_conduction_band_eV": 0.01, "hole_mass_mₑ": 7.9, "hole_masses_by_direction_mₑ": {"at 20° from b": 5.4, "at 13° from the normal to the ab plane": 7.8, "at 13° from a": 15}, "hole_density_of_states_mass_mₑ": 7.3, "effective_density_of_valence_states_at_300_K_per_cm3": 5e+20, "valence_top_at": "near k = (0.28, 0.06, 0.16)", "distance_to_the_next_valence_band_eV": 0.01}, "ground_state": {"method": "r²SCAN+rVV10", "program": "dft", "energy_above_hull_meV_per_atom": 307, "magnetic_order": "none"}, "notes_on_the_results": {"notes": ["Electrons, whose edge lies at a point near k = (0.5, 0.23, 0.25): 1.35 mₑ along a, 33.5 at 16° from the normal to the ab plane and 98 at 17° from b, with a harmonic mean of 3.85. Their density-of-states mass, with all bands and valleys, is 5.98 mₑ. At the edge's own wavevector, the next band lies 0.06 eV higher. Among the states within 0.1 eV of the edge, that vertical distance falls to about 0.01 eV.", "HSE06 puts the conduction bottom at zone-boundary point k = (0.5, 0, 0), so the electrons' masses may differ from these.", "The remaining notes are on the crystal's structure and ground state.", "Its volume ends 6% smaller than in the measured structure from which it began. The calculation leaves out thermal and zero-point expansion.", "In our tests on crystals of molecules, so narrow a gap in r²SCAN+rVV10 was typically 25 to 40% narrower than HSE06's, which may itself be too narrow."], "on_the_method": {"known_error": "We have no test on crystals of molecules or on bands as narrow as its electrons' and holes', whose masses depend strongly on the functional, and whose real carriers often hop as small polarons."}}, "run_times": {"this_property": ["r²SCAN+rVV10 single point with band energies, 6 runs (60 atoms, 20 k-points): from 10 s (bands at 1 k-point) to 2.6 min (bands at 320 k-points) on 16 vCPUs, summing to 5.6 min.", "BoltzTraP2, band interpolation and Boltzmann transport (60 atoms, 4 bands, 564 irreducible k-points): 4 s on 4 vCPUs (AMD EPYC).", "Together these used 90 vCPU-minutes."]}}